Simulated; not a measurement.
{"material": "amorphous SiO₂/largely crystalline HfO₂ with an oxide layer of 75% Te and 25% Sr", "family": "dipole layers between amorphous silica and largely crystalline hafnia", "design": {"dopant": "Sr", "codopant": "Te", "share": 75}, "added_cations_1e14_per_cm2": {"Sr": 1.81, "Te": 5.44}, "method": "Learned potentials made this structure. NEP89 quenched the two films, and PET-MAD relaxed them, and then, with every mass set to 25 u, melted the middle of the stack at 5000 K, held it at 3200 K for 4.5 ps, cooled it to 1400 K in 9 ps and then to 100 K, and relaxed it. r²SCAN at 500 eV (PAW, Γ point, dipole correction) then relaxed it for up to 12 steps, towards 0.12 eV/Å. Atoms tagged 0 stayed where the potentials put them, and those tagged 2 moved as one body. The undoped stacks' and crystalline oxides' values were calculated beforehand in the DFT code, with the same PAW files. A threshold shift is the vacuum step of a blank, which is the same stack with a layer of HfO₂, less this stack's.", "check_against_measurements": "This method missed its check: for six elements, differences between mean shifts were 0.32 V off, where 0.25 was allowed and predicting no change gives 0.44. That supports a large change's direction, and not its size. The other quantities are unchecked. Measured with Sr alone, in other stacks: the most negative of five caps of unknown dose (Kirsch et al., Applied Physics Letters, 2008), whose shifts were 0.25 to 0.6 V in size (Sivasubramani et al., VLSI Symposium 2007). No measured shift was compared for Te.", "limits": "There is no silicon channel, gate metal or fixed charge, and the layer was put at the interface by hand. The potentials have no explicit long-range electrostatics. PET-MAD's energies favour large dipoles more than r²SCAN's do, so it probably exaggerates differences between layers. The slab's free faces can set its gap. The melt's height is fixed by an assumed volume for each oxide, which the added thickness mostly repeats.", "note": "This is one small glass. Its step scatters from glass to glass by 0.6 to 1.2 V, depending on the layer, so only the mean of many is a prediction. A state's shares are as the DFT code divides it among the atoms, and another division would give other shares.", "zero_of_the_shifts": "The blank only adds HfO₂ to HfO₂, which should shift nothing, yet its vacuum step lies 0.26 ± 0.05 V from that of the stack with no layer, for an unknown cause. So the zero of these shifts is unsure by about that much, and those from the blank were mostly more negative than the measured ones.", "threshold_shift_of_all_cells_V": {"mean": -0.873, "standard_error": 0.079, "cells": 127, "mean_from_the_stack_with_no_layer": -0.61}, "r2SCAN": {"vacuum_step_hafnia_less_silica_eV": 0.204, "slab_gap_eV": 2.942, "highest_filled_state_shares": {"O": 0.93, "Si": 0.0, "Hf": 0.04, "Sr": 0.01, "Te": 0.03}, "lowest_empty_state_shares": {"O": 0.43, "Si": 0.02, "Hf": 0.03, "Sr": 0.0, "Te": 0.53}, "threshold_shift_V": -1.764, "largest_force_left_eV_per_angstrom": 0.079, "dopants": {"Sr": {"effective_coordination_number": 5.7, "oxygen_bond_angstrom": 2.535, "share_of_its_oxygens_on_Si": 0.15, "share_of_its_oxygens_on_Hf": 0.85}, "Te": {"effective_coordination_number": 3.4, "oxygen_bond_angstrom": 1.925, "share_of_its_oxygens_on_Si": 0.14, "share_of_its_oxygens_on_Hf": 0.86}}, "Si_O_Si_bridges": 46, "oxygens_on_one_Si": 4, "O_O_bonds": 0}, "structure_from_the_learned_potentials": {"cell_angstrom": [10.5, 10.5, 30.0], "elements": "O O Si O O O O Si Si O O Si O O O Si O O Si Si Si O O Si O O O Si O O Si Si O O O O O Si Si O O O Si Si O O Si O O Si O O O O O O O O O Si O Si Si O O O O Si Si O O Si O Hf O Hf O Hf Hf O O Hf Hf O O O O Hf O O O O O O O Hf O Hf O Hf O Hf O O Hf O O Hf O O O Hf O Hf O O O O O Hf O O O Hf O O O O Hf Hf O Hf Hf Hf O O O Hf O O O O O Hf Sr O O Te O Sr O Te O O O Te O Te Te O Te O O O O O", "tags": "0111010001010011100100100000110011000100101011101110101000011010111101111122111211212222112221121111121221112222222211111211121212211212222112221111111111111111111111", "positions_angstrom": [[2.293, 9.936, 7.273], [7.844, 0.566, 10.151], [5.49, 7.817, 12.071], [2.646, 5.194, 10.945], [10.026, 10.475, 7.478], [8.774, 6.764, 11.638], [7.614, 9.796, 6.169], [3.198, 8.731, 6.679], [0.568, 2.601, 8.746], [4.905, 9.286, 12.323], [9.346, 1.275, 5.381], [3.554, 10.148, 12.766], [1.461, 1.271, 8.754], [9.196, 4.045, 5.513], [5.939, 2.854, 11.799], [6.257, 5.888, 9.894], [6.674, 7.419, 13.175], [6.15, 9.936, 8.325], [1.002, 10.329, 8.172], [7.269, 3.765, 11.598], [3.392, 6.002, 7.555], [3.493, 7.612, 7.831], [7.402, 4.839, 12.838], [0.441, 7.893, 5.878], [5.853, 1.203, 6.363], [0.282, 7.858, 7.52], [1.754, 5.787, 7.621], [6.083, 5.442, 6.82], [6.19, 7.386, 10.635], [5.2, 0.594, 10.594], [0.398, 6.431, 8.33], [9.341, 2.633, 6.302], [7.394, 4.731, 10.255], [3.658, 2.791, 10.453], [2.081, 8.043, 5.606], [0.166, 2.857, 7.204], [4.703, 9.292, 6.197], [2.976, 4.101, 9.776], [6.062, 10.117, 6.708], [10.09, 9.16, 5.297], [3.134, 1.716, 16.629], [6.029, 2.026, 8.824], [3.918, 5.411, 11.907], [9.2, 10.286, 6.073], [0.871, 9.48, 9.553], [1.472, 3.774, 9.314], [0.8, 9.856, 11.122], [9.614, 5.577, 7.735], [10.22, 0.57, 11.405], [4.674, 1.925, 11.381], [9.722, 2.408, 9.589], [6.267, 6.156, 8.263], [4.167, 6.934, 12.378], [4.55, 5.86, 6.354], [2.284, 10.082, 11.725], [10.116, 6.56, 5.366], [7.469, 5.895, 6.047], [5.995, 3.833, 6.824], [8.076, 2.392, 7.282], [6.355, 0.575, 9.479], [3.048, 9.633, 14.207], [9.087, 5.544, 6.158], [9.058, 1.503, 10.733], [3.85, 4.76, 8.524], [0.184, 8.522, 11.803], [0.612, 6.059, 12.535], [5.084, 5.161, 10.782], [10.36, 7.005, 11.413], [6.465, 2.39, 7.306], [8.456, 2.649, 11.736], [0.31, 6.58, 9.924], [7.942, 6.373, 12.972], [3.094, 4.388, 16.338], [8.394, 0.648, 20.514], [4.677, 0.576, 22.694], [8.169, 1.837, 24.272], [9.522, 8.239, 17.112], [2.905, 8.802, 19.175], [2.681, 8.298, 15.653], [6.415, 2.988, 24.701], [0.838, 2.989, 17.118], [6.498, 8.544, 19.361], [9.915, 4.423, 23.17], [9.926, 2.03, 20.913], [4.676, 5.825, 22.688], [9.922, 0.547, 24.647], [1.165, 0.581, 22.689], [4.671, 7.085, 24.27], [1.759, 2.232, 19.574], [1.738, 7.528, 17.558], [9.924, 8.238, 24.699], [8.172, 8.553, 22.886], [4.674, 8.552, 22.881], [6.429, 10.076, 20.994], [0.694, 7.917, 14.878], [4.67, 1.837, 24.272], [1.255, 4.708, 18.922], [4.612, 6.031, 20.463], [1.003, 9.898, 18.887], [10.22, 3.246, 19.32], [3.333, 9.486, 17.134], [1.166, 1.838, 24.271], [8.289, 9.692, 19.101], [1.166, 3.305, 22.88], [1.168, 7.088, 24.266], [2.709, 9.932, 20.947], [2.522, 6.336, 14.608], [1.293, 5.785, 20.648], [6.425, 0.547, 24.644], [4.669, 3.299, 22.878], [2.918, 5.796, 24.632], [9.922, 9.675, 23.173], [8.164, 5.831, 22.689], [2.917, 4.418, 23.167], [8.166, 3.304, 22.882], [1.16, 5.828, 22.686], [2.964, 4.719, 21.112], [4.639, 7.63, 19.1], [2.644, 7.222, 20.433], [9.784, 10.2, 17.72], [4.275, 4.782, 18.87], [2.919, 8.235, 24.698], [5.72, 10.39, 15.113], [2.88, 3.438, 18.257], [9.963, 4.749, 21.033], [6.42, 5.796, 24.645], [10.322, 7.013, 19.612], [6.419, 8.237, 24.703], [4.821, 0.372, 17.224], [6.424, 9.671, 23.175], [8.177, 0.58, 22.691], [1.063, 0.597, 20.585], [8.005, 5.818, 20.397], [6.418, 4.422, 23.172], [9.949, 9.934, 21.122], [9.916, 2.989, 24.699], [2.919, 0.546, 24.64], [8.171, 7.085, 24.274], [2.918, 2.987, 24.697], [8.406, 10.468, 16.012], [6.422, 7.187, 20.918], [1.171, 8.555, 22.876], [9.915, 5.797, 24.642], [2.922, 9.671, 23.173], [6.428, 3.686, 18.361], [6.778, 1.851, 19.951], [6.326, 1.946, 16.6], [5.048, 1.17, 20.45], [7.534, 6.895, 18.697], [7.142, 8.118, 15.897], [3.99, 1.238, 12.697], [10.478, 6.749, 17.762], [3.895, 4.483, 13.221], [9.374, 1.471, 18.587], [4.515, 2.079, 18.595], [4.153, 5.359, 15.128], [6.156, 9.434, 17.516], [0.444, 6.137, 14.439], [7.162, 1.082, 15.147], [8.848, 6.564, 14.298], [1.467, 1.85, 15.756], [4.447, 7.246, 15.754], [4.598, 10.206, 19.243], [0.671, 0.232, 16.22], [8.627, 4.395, 18.927], [6.391, 4.678, 20.816]]}, "structure_after_r2SCAN": {"cell_angstrom": [10.5, 10.5, 30.0], "elements": "O O Si O O O O Si Si O O Si O O O Si O O Si Si Si O O Si O O O Si O O Si Si O O O O O Si Si O O O Si Si O O Si O O Si O O O O O O O O O Si O Si Si O O O O Si Si O O Si O Hf O Hf O Hf Hf O O Hf Hf O O O O Hf O O O O O O O Hf O Hf O Hf O Hf O O Hf O O Hf O O O Hf O Hf O O O O O Hf O O O Hf O O O O Hf Hf O Hf Hf Hf O O O Hf O O O O O Hf Sr O O Te O Sr O Te O O O Te O Te Te O Te O O O O O", "tags": "0111010001010011100100100000110011000100101011101110101000011010111101111122111211212222112221121111121221112222222211111211121212211212222112221111111111111111111111", "positions_angstrom": [[2.293, 9.936, 7.273], [7.846, 0.562, 10.149], [5.526, 7.814, 12.068], [2.666, 5.192, 10.938], [10.026, 10.475, 7.478], [8.782, 6.712, 11.634], [7.614, 9.796, 6.169], [3.198, 8.731, 6.679], [0.568, 2.601, 8.746], [4.929, 9.282, 12.298], [9.346, 1.275, 5.381], [3.562, 10.133, 12.722], [1.461, 1.271, 8.754], [9.196, 4.045, 5.513], [5.945, 2.825, 11.76], [6.274, 5.878, 9.897], [6.709, 7.408, 13.165], [6.15, 9.936, 8.325], [1.002, 10.329, 8.172], [7.267, 3.75, 11.582], [3.392, 6.002, 7.555], [3.493, 7.612, 7.831], [7.369, 4.818, 12.821], [0.441, 7.893, 5.878], [5.853, 1.203, 6.363], [0.282, 7.858, 7.52], [1.754, 5.787, 7.621], [6.083, 5.442, 6.82], [6.214, 7.375, 10.622], [5.186, 0.578, 10.565], [0.398, 6.431, 8.33], [9.341, 2.633, 6.302], [7.4, 4.703, 10.227], [3.656, 2.775, 10.419], [2.081, 8.043, 5.606], [0.166, 2.857, 7.204], [4.703, 9.292, 6.197], [2.975, 4.096, 9.777], [6.062, 10.117, 6.708], [10.09, 9.16, 5.297], [3.065, 1.853, 16.388], [6.029, 2.026, 8.824], [3.943, 5.406, 11.902], [9.2, 10.286, 6.073], [0.864, 9.466, 9.532], [1.47, 3.776, 9.309], [0.803, 9.83, 11.107], [9.614, 5.577, 7.735], [10.238, 0.564, 11.379], [4.665, 1.91, 11.355], [9.716, 2.394, 9.571], [6.267, 6.156, 8.263], [4.203, 6.929, 12.352], [4.55, 5.86, 6.354], [2.302, 10.038, 11.659], [10.116, 6.56, 5.366], [7.469, 5.895, 6.047], [5.995, 3.833, 6.824], [8.076, 2.392, 7.282], [6.357, 0.575, 9.48], [3.022, 9.622, 14.134], [9.087, 5.544, 6.158], [9.065, 1.495, 10.728], [3.85, 4.76, 8.524], [0.157, 8.51, 11.777], [0.635, 6.049, 12.515], [5.098, 5.145, 10.762], [10.362, 6.978, 11.418], [6.465, 2.39, 7.306], [8.468, 2.642, 11.725], [0.312, 6.576, 9.915], [7.963, 6.336, 12.986], [3.068, 4.522, 16.229], [8.345, 0.958, 20.356], [4.651, 0.895, 22.526], [8.143, 2.157, 24.105], [9.549, 8.532, 16.995], [2.857, 9.075, 19.044], [2.667, 8.348, 15.625], [6.389, 3.308, 24.534], [0.81, 3.228, 16.986], [6.43, 8.86, 19.184], [9.889, 4.742, 23.003], [9.878, 2.32, 20.722], [4.65, 6.145, 22.521], [9.896, 0.866, 24.48], [1.139, 0.9, 22.522], [4.645, 7.404, 24.103], [1.709, 2.532, 19.436], [1.69, 7.725, 17.491], [9.898, 8.558, 24.532], [8.146, 8.873, 22.719], [4.648, 8.872, 22.714], [6.359, 10.38, 20.836], [0.674, 7.871, 14.872], [4.644, 2.157, 24.106], [1.209, 5.011, 18.742], [4.605, 6.294, 20.307], [0.952, 10.212, 18.718], [10.174, 3.54, 19.136], [3.274, 9.666, 16.992], [1.14, 2.157, 24.104], [8.205, 10.01, 18.93], [1.14, 3.624, 22.713], [1.142, 7.408, 24.099], [2.703, 10.262, 20.768], [2.546, 6.374, 14.494], [1.253, 6.074, 20.494], [6.399, 0.866, 24.477], [4.643, 3.619, 22.711], [2.892, 6.115, 24.465], [9.896, 9.994, 23.006], [8.139, 6.15, 22.522], [2.891, 4.738, 23.0], [8.14, 3.623, 22.715], [1.134, 6.148, 22.519], [2.93, 5.018, 20.929], [4.583, 7.894, 18.992], [2.559, 7.538, 20.297], [9.727, 10.506, 17.568], [4.263, 5.049, 18.712], [2.893, 8.555, 24.531], [5.604, 10.688, 14.946], [2.86, 3.705, 18.166], [9.929, 5.028, 20.858], [6.394, 6.115, 24.478], [10.208, 7.271, 19.478], [6.393, 8.556, 24.536], [4.746, 0.6, 17.024], [6.398, 9.99, 23.008], [8.151, 0.899, 22.524], [1.02, 0.89, 20.431], [8.0, 6.156, 20.197], [6.392, 4.742, 23.005], [9.902, 10.238, 20.941], [9.89, 3.309, 24.532], [2.893, 0.866, 24.473], [8.145, 7.405, 24.107], [2.892, 3.306, 24.53], [8.309, 10.615, 15.855], [6.462, 7.506, 20.726], [1.145, 8.874, 22.709], [9.889, 6.116, 24.475], [2.896, 9.99, 23.006], [6.411, 3.912, 18.231], [6.692, 2.154, 19.861], [6.339, 2.14, 16.503], [4.977, 1.413, 20.305], [7.493, 7.208, 18.444], [7.234, 8.204, 15.922], [3.95, 1.233, 12.644], [10.405, 6.999, 17.641], [3.923, 4.487, 13.211], [9.279, 1.784, 18.402], [4.443, 2.316, 18.396], [4.192, 5.455, 15.078], [6.06, 9.617, 17.289], [0.515, 6.089, 14.42], [7.107, 1.281, 15.025], [8.885, 6.472, 14.298], [1.403, 2.129, 15.592], [4.422, 7.309, 15.725], [4.614, 10.452, 19.062], [0.536, 0.551, 16.025], [8.61, 4.719, 18.714], [6.369, 5.008, 20.612]]}, "run_times": ["melt and quench of 2 cells with the learned potential PET-MAD, 64 runs (166 atoms): 2,461 to 4,590 s each on 4 vCPUs (AMD EPYC, Intel Xeon).", "r²SCAN relaxation, 128 runs (166 atoms): 135 to 1,340 s each on 16 vCPUs (AMD EPYC, Intel Xeon).", "HSE06 single point, 3 runs (166 atoms): 553 to 999 s each on 16 vCPUs (AMD EPYC, Intel Xeon)."]}